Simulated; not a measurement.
{"reaction": "YCp2(OH) → YCp2 + OH", "what": "Loss of OH from bis(cyclopentadienyl)(hydroxo)yttrium as a radical, in the gas", "ligands": {"Cp": "cyclopentadienyl", "OH": "hydroxo"}, "about": "Each species is calculated as one uncharged molecule in vacuum, in its lowest form found, whatever its form in a real solid, liquid or vapour. Molecules are chosen to fill series, and some have never been made.", "series": ["Loss of OH from MCp2(OH) as a radical, in the gas", "Loss of X from YCp2X as a radical, in the gas", "Loss of OH from Y(OH)Z2 as a radical, in the gas"], "method": {"program": "The DFT code, in Gaussian basis sets, with all electrons and scalar relativity (X2C).", "structures": "Shapes, conformers and spins were searched with the learned potential OrbMol-v2. The lowest few of each spin were then relaxed in PBE0-D3(BJ), which also gave the harmonic vibrations. That used x2c-TZVPPall on C and H, and the energies' basis on other atoms.", "energies": "Single points on those structures, each with a search for lower electronic states, in x2c-TZVPPall (quadruple zeta from K on) with added diffuse functions, and with no counterpoise correction. Open shells are unrestricted, and so is a singlet where that lowers it. Each species has the spin that is lowest in ωB97M-V, which is the main method. ωB97M(2) is a double hybrid. Its second-order term can fail badly for a partly filled d shell, above all in the first row.", "CCSD(T)": "On restricted Hartree–Fock orbitals, in x2c-TZVPPall, plus MP2's change on going to x2c-QZVPPall with added diffuse functions. Hf to Hg instead have cc-pwCVTZ-PP and cc-pwCVQZ-PP, with core potentials. The valence is correlated, with any shells just under it, and the rest is frozen. It isn't extrapolated to a complete basis.", "thermal_terms": "An ideal gas at 1 bar, of rigid rotors with PBE0-D3(BJ)'s unscaled harmonic vibrations. The entropy of modes under about 100 cm⁻¹ is damped by Grimme's formula. Only one conformer counts, so entropies and free energies of floppy molecules are rough. All the methods share these terms, and the spin–orbit shift.", "charges_and_bond_orders": "Intrinsic charges and spin populations come from the DFT code's own form of intrinsic atomic orbitals, and bond orders are Wiberg–Mayer indices in similar orbitals.", "spin_orbit_coupling": "Its shift is that of self-consistent two-component PBE0, in a triple-zeta basis with spin–orbit core potentials on heavy atoms. A light degenerate radical has its first-order lowering instead, and a free F, Cl or Br atom has its hydride's shift plus that lowering (an atom's from the DFT code's built-in PBE atom)."}, "check_against_measurements": "This reaction counts as unchecked, as the check had too few cases like it. On 30 measured transition metals' bond enthalpies (nearly all to F, Cl or methyl, and none of them to Zr or Hf), ωB97M-V is off by a mean of 18 kJ/mol (4.8%), and passes the marks that were set beforehand.", "check_of_the_search": "Of 139 random reactions that were searched again, with 2.5 times the effort and other random starts, 0 of 263 species and 2 of 32 saddles came out over 4 kJ/mol lower. The largest fall in a barrier was 41 kJ/mol (13%). The reaction enthalpies moved by a mean of 0.1 kJ/mol (0.04%). That leaves out 1 whose repeat hadn't ended.", "doubts": ["Some of these results are doubtful; see the notes after them."], "products_less_reactants": {"enthalpy_at_298_K_kJ_per_mol": {"ωB97M-V": 535.4, "PBE0-D3(BJ)": 511.5, "r²SCAN-D4": 517.2, "ωB97M(2)": 525.5, "CCSD(T)": 530.4}, "agreement": "The 5 values agree on its sign. They span 24 kJ/mol, or 4% of ωB97M-V's.", "its_parts_kJ_per_mol": {"ωB97M-V electronic energy": 543.5, "spin–orbit shift": -0.8, "PBE0-D3(BJ) zero-point energy": -9.8, "heating to 298 K": 2.6}, "PBE0-D3(BJ)_entropy_at_298_K_J_per_mol_K": 137, "ωB97M-V_Gibbs_energy_at_1_bar_kJ_per_mol": {"298 K": 494, "500 K": 466, "700 K": 438}, "D3(BJ)_dispersion's_part_of_PBE0's_value_kJ_per_mol": 6.3}, "the_broken_bond_in_PBE0-D3(BJ)": {"ligand": "OH", "distances_Å": {"Y–O": 2.019}, "bond_order": 0.97, "relaxed_force_constant_N_per_m": 293, "ligand's_intrinsic_charge_e": -0.44, "ligand's_Bader_charge_e": -0.75, "electronic_energy_to_part_the_unrelaxed_fragments_kJ_per_mol": 524, "their_relaxation_afterwards_kJ_per_mol": {"the rest": -4, "the ligand": -1}}, "ceilings_on_the_rate": {"method": "A rough ceiling, as no path was searched: the equilibrium constant, times the rate at which the two products would rejoin if every collision of hard spheres 5 Å across did so, and at most kT/h. A barrier to rejoining, a change of spin or the need to line up makes the real rate lower, perhaps by powers of ten. It's the forward rate alone, in the high-pressure limit, so a small molecule at a reactor's pressure can be far slower, and a surface far faster. The rates aren't checked against measurements, and an error of 10 kJ/mol changes one 8-fold at 300 °C. The methods share their entropies, whose error can be tenfold too, and isn't in the spread.", "200 °C": {"log10_of_the_rate_per_s": {"ωB97M-V": -41.9, "PBE0-D3(BJ)": -39.2, "r²SCAN-D4": -39.9, "ωB97M(2)": -40.8, "CCSD(T)": -41.3}, "spread_across_methods_in_powers_of_ten": 2.6, "in_ωB97M-V": {"set_by": "the products' parting", "ΔH_kJ_per_mol": 534, "log10_of_the_prefactor_of_exp(−ΔH/RT)_per_s": 17.1}}, "300 °C": {"log10_of_the_rate_per_s": {"ωB97M-V": -31.6, "PBE0-D3(BJ)": -29.4, "r²SCAN-D4": -29.9, "ωB97M(2)": -30.7, "CCSD(T)": -31.2}, "spread_across_methods_in_powers_of_ten": 2.2, "in_ωB97M-V": {"set_by": "the products' parting", "ΔH_kJ_per_mol": 533, "log10_of_the_prefactor_of_exp(−ΔH/RT)_per_s": 17.0}}, "400 °C": {"log10_of_the_rate_per_s": {"ωB97M-V": -24.4, "PBE0-D3(BJ)": -22.5, "r²SCAN-D4": -23.0, "ωB97M(2)": -23.6, "CCSD(T)": -24.0}, "spread_across_methods_in_powers_of_ten": 1.9, "in_ωB97M-V": {"set_by": "the products' parting", "ΔH_kJ_per_mol": 532, "log10_of_the_prefactor_of_exp(−ΔH/RT)_per_s": 16.9}}}, "species": [{"species": "YCp2(OH)", "name": "bis(cyclopentadienyl)(hydroxo)yttrium", "formula": "C10H11OY", "spin": "singlet", "starts_relaxed": {"by the learned potential": 32, "by DFT, until clearly higher": 1}, "in_PBE0-D3(BJ)": {"bonds_to_the_centre": [{"ligand": "Cp", "count": 2, "binds": "by 5 of its 5 possible donor atoms", "distances_Å": {"Y–C": [2.633, 2.64, 2.64, 2.643, 2.657]}, "sum_of_those_bonds'_orders": 0.97, "ligand's_intrinsic_charge_e": -0.44}, {"ligand": "OH", "count": 1, "distances_Å": {"Y–O": 2.019}, "bond_order": 0.97, "relaxed_force_constant_N_per_m": 293, "ligand's_intrinsic_charge_e": -0.44}], "angles_degrees": {"Cp–Y–Cp": [130], "Cp–Y–O": [115]}, "centre's_charge_e": {"intrinsic": 1.32, "Bader": 2.06}, "dipole_moment_D": 0.28, "highest_filled_level_eV": -6.27, "orbital_gap_eV": 5.08, "zero_point_energy_kJ_per_mol": 471.3, "entropy_at_298_K_J_per_mol_K": 471, "strongest_harmonic_infrared_bands_[cm⁻¹,km/mol]": [[183, 111], [394, 105], [592, 153], [793, 394], [4018, 119]], "atoms_Å": "Y 0.000 0.000 0.000; C -0.624 -1.367 -2.163; C 0.682 -0.897 -2.388; C 0.622 0.508 -2.515; C -0.727 0.903 -2.391; C -1.498 -0.252 -2.163; H -0.910 -2.400 -2.027; H 1.575 -1.502 -2.426; H 1.459 1.163 -2.714; H -1.100 1.913 -2.455; H -2.571 -0.285 -2.040; C 0.158 1.794 1.920; C -0.496 2.452 0.850; C -1.766 1.866 0.692; C -1.890 0.834 1.646; C -0.705 0.801 2.413; H 1.145 2.020 2.298; H -0.104 3.281 0.278; H -2.510 2.150 -0.036; H -2.759 0.207 1.792; H -0.487 0.117 3.220; O 1.264 -1.339 0.827; H 1.852 -1.977 1.215"}}, {"species": "YCp2", "name": "bis(cyclopentadienyl)yttrium", "formula": "C10H10Y", "spin": "doublet", "⟨S²⟩_in_ωB97M-V": 0.751, "starts_relaxed": {"by the learned potential": 32, "by DFT, until clearly higher": 3}, "in_PBE0-D3(BJ)": {"bonds_to_the_centre": [{"ligand": "Cp", "count": 2, "binds": "by 5 of its 5 possible donor atoms", "distances_Å": {"Y–C": [2.611, 2.612, 2.614, 2.622, 2.627]}, "sum_of_those_bonds'_orders": 1.11, "ligand's_intrinsic_charge_e": -0.4}], "angles_degrees": {"Cp–Y–Cp": [136]}, "centre's_charge_e": {"intrinsic": 0.79, "Bader": 1.38}, "centre's_intrinsic_spin_population": 0.97, "dipole_moment_D": 0.14, "highest_filled_level_eV": -3.43, "orbital_gap_eV": 1.95, "zero_point_energy_kJ_per_mol": 439.0, "entropy_at_298_K_J_per_mol_K": 425, "strongest_harmonic_infrared_bands_[cm⁻¹,km/mol]": [[788, 168], [795, 180], [851, 52], [1038, 49], [3229, 101]], "atoms_Å": "Y 0.000 0.000 0.000; C 0.299 0.209 -2.585; C 0.656 -1.117 -2.268; C 1.850 -1.074 -1.516; C 2.226 0.276 -1.367; C 1.263 1.071 -2.023; H -0.562 0.514 -3.163; H 0.127 -2.008 -2.573; H 2.388 -1.929 -1.133; H 3.102 0.641 -0.851; H 1.276 2.148 -2.100; C -2.515 0.608 -0.362; C -2.476 -0.087 0.864; C -1.775 0.711 1.792; C -1.385 1.902 1.142; C -1.846 1.837 -0.189; H -2.990 0.266 -1.269; H -2.919 -1.052 1.060; H -1.582 0.462 2.825; H -0.852 2.728 1.589; H -1.716 2.599 -0.943"}}, {"species": "OH", "name": "hydroxyl radical", "formula": "HO", "smiles": "[OH]", "spin": "doublet", "⟨S²⟩_in_ωB97M-V": 0.753}], "notes_on_the_results": {"doubts": ["The DFT code warned of YCp2 in CCSD(T) (large singles), so that method's value is less sure."]}, "run_times": ["search over shapes, conformers and spins, with the learned potential OrbMol-v2, 3 runs (2 to 23 atoms): 14 to 134 s each on 4 vCPUs (AMD EPYC, Intel Xeon).", "PBE0-D3(BJ) relaxations and vibrations, in the DFT code (23 atoms): 130 s on 16 vCPUs (AMD EPYC).", "single points in four functionals, with PBE0's charges and bond orders, in the DFT code (23 atoms): 85 s on 16 vCPUs (AMD EPYC).", "PBE0-D3(BJ) relaxations and vibrations, in the DFT code (21 atoms): 814 s on 8 vCPUs (AMD EPYC).", "single points in four functionals, with PBE0's charges and bond orders, in the DFT code (21 atoms): 491 s on 8 vCPUs (AMD EPYC).", "PBE0-D3(BJ) relaxations and vibrations, in the DFT code (2 atoms): 5 s on 4 vCPUs (AMD EPYC).", "single points in four functionals, with PBE0's charges and bond orders, in the DFT code (2 atoms): 8 s on 4 vCPUs (AMD EPYC).", "PBE0 single points without and with spin–orbit coupling, in the DFT code, 2 runs (21 to 23 atoms): 16 to 301 s each on 8 vCPUs (AMD EPYC).", "CCSD(T) in a triple-zeta basis, and MP2 in a quadruple-zeta one, in the DFT code (23 atoms): 35 s on one H100.", "CCSD(T) in a triple-zeta basis, and MP2 in a quadruple-zeta one, in the DFT code (21 atoms): 146 s on one H200.", "PBE0 single points without and with spin–orbit coupling, in the DFT code (2 atoms): 4 s on 4 vCPUs (AMD EPYC).", "CCSD(T) in a triple-zeta basis, and MP2 in a quadruple-zeta one, in the DFT code (2 atoms): 3 s on 4 vCPUs (AMD EPYC).", "PBE0-D3(BJ) single points of the two unrelaxed fragments, in the DFT code (21 atoms): 29 s on 8 vCPUs (AMD EPYC)."]}